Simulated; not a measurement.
{"formula": "C12H16Br2", "space_group": "P2_1/c", "property": "orbital make-up of the electronic states", "method": {"name": "r²SCAN+rVV10, with Löwdin's projections of the states", "program": "our DFT code", "known_error": "In our tests on 61 crystals, our DFT code and VASP agreed within 0.05 eV on a centre and 1 point on a share nine times in ten, but another choice of orbitals often changes a share by 10 to 60% of itself, and typically moves a centre by 0.1 eV, or by 0.3 for an early metal's d and 0.7 for a metal's p."}, "notes": ["Our DFT code projects the states on free atoms' orbitals, made orthogonal by Löwdin's method, and our own script averages over energy, so counts and shares are approximate.", "A shell's centre is the mean energy of the middle 80% of its filled states, over all its element's atoms, and its marks are the means around their 10% and 90% points. Its count includes its share of the bonds, so a formally empty shell has one too.", "Energies are from the valence-band top, and states are counted down to −12 eV, or −17 for C 2p and Br 4p. A shell may have gaps between its marks, so its centre is a mean and needn't be a level. Weight in a distant band can pull a mark far out, and the centre too.", "The shares of the highest filled and the lowest empty state are means over any states that are degenerate with them. Those within 0.3 eV can differ, since a flatter band nearby can outweigh that state.", "The rest of the states lies in shells that aren't named, such as most elements' outer s, or in no orbital, as between the atoms.", "These states are calculated without spin–orbit coupling, which would split Br 4p.", "The remaining notes are on the crystal's structure and ground state.", "In a crystal of molecules, the gap in r²SCAN+rVV10 was typically 35 to 45% narrower than by G₀W₀ in our tests."], "structure": {"cell": {"a": 7.889, "b": 4.267, "c": 16.49, "beta": 94.16}, "sites": [["C", "4e", 0.0549, 0.0469, 0.4212], ["C", "4e", 0.0959, 0.6848, 0.0552], ["C", "4e", 0.1046, 0.0897, 0.3355], ["C", "4e", 0.1537, 0.6338, 0.9776], ["C", "4e", 0.1935, 0.6027, 0.6124], ["C", "4e", 0.3216, 0.73, 0.4579], ["H", "4e", -0.0077, 0.0927, 0.2928], ["H", "4e", 0.1172, 0.4897, 0.656], ["H", "4e", 0.1867, 0.5984, 0.8171], ["H", "4e", 0.1736, 0.3091, 0.3273], ["H", "4e", 0.267, 0.0725, 0.0828], ["H", "4e", 0.3123, 0.4779, 0.4458], ["H", "4e", 0.3719, 0.6598, 0.9052], ["H", "4e", 0.416, 0.7605, 0.509], ["Br", "4e", 0.3696, 0.6641, 0.1832]], "relaxed_in": "r²SCAN+rVV10", "starting_structure": "a measured one from the Crystallography Open Database"}, "values": {"filled_shells": {"C 2p": {"electrons_per_atom": 3.2, "centre_eV": null, "lower_mark_eV": null, "upper_mark_eV": -1.6}, "H 1s": {"electrons_per_atom": 0.7, "centre_eV": -5.05, "lower_mark_eV": -9.4, "upper_mark_eV": -2.7}, "Br 4p": {"electrons_per_atom": 5.2, "centre_eV": -1.99, "lower_mark_eV": -4.9, "upper_mark_eV": -1.1}}, "shares_within_0.3_eV_of_the_valence_band_top_percent": {"C 2p": 79, "Br 4p": 14, "H 1s": 7, "the rest": 1}, "shares_within_0.3_eV_of_the_conduction_band_bottom_percent": {"C 2p": 62, "Br 4p": 25, "H 1s": 3, "the rest": 10}, "shares_of_the_highest_filled_state_percent": {"C 2p": 79, "Br 4p": 14, "H 1s": 6, "the rest": 1}, "shares_of_the_lowest_empty_state_percent": {"C 2p": 63, "Br 4p": 24, "H 1s": 3, "the rest": 10}}, "ground_state": {"method": "r²SCAN+rVV10", "program": "our DFT code", "energy_above_hull_meV_per_atom": 72, "magnetic_order": "none"}, "notes_on_the_results": {"notes": ["Part of C 2p lies far down, among the s bands, which pull its lower mark down to −11.0 eV, and can pull its centre too, which comes out at −5.12 eV, so neither is given as a value.", "The remaining notes are on the crystal's structure and ground state.", "Its volume ends 6% smaller than in the measured structure from which it began. The calculation leaves out thermal and zero-point expansion."]}, "run_times": {"this_property": ["Our DFT code, r²SCAN+rVV10 single point with density of states (60 atoms, 72 k-points, 364-point k-mesh for the density of states): 38 s on 16 vCPUs (AMD EPYC)."]}}